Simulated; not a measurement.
{"formula": "AgTaO(SeO3)2", "space_group": "Cmcm", "property": "surface energy and band edges", "of": {"face": "(1 0 0)", "termination": "Se, with O at 0.70 Å beneath it as cut"}, "method": {"name": "r²SCAN+rVV10 on a slab, with HSE06 for the band edges that are marked so", "program": "dft", "known_error": "In our tests on ten faces, ionisation energies were on average 0.4 eV off in HSE06 and 0.8 in r²SCAN, and up to 1.1 and 1.7 too low (MgO), and seven faces' affinities 0.3 and 0.4 eV off on average, and up to 0.9 and 1.2; the surface energy is untested."}, "notes": ["Layers, chains or molecules can stay where the learned potential left them, with forces under the limit, so the outer atoms' moves are unsure.", "The cut breaks no bond between nearest neighbours.", "The slab is bare and stoichiometric. A learned potential (PET-OMat) chose its cut and starting positions, from which r²SCAN+rVV10 relaxed it, with its middle held. A reconstruction may have been missed.", "The remaining notes are on the crystal's structure and ground state.", "r²SCAN+rVV10 puts Cu's and Ag's filled d levels too high, so such a compound's gap is typically 0.8 to 1.5 eV too narrow, and can close.", "With spin–orbit coupling a gap in r²SCAN+rVV10 is usually too narrow, so it needn't be nearer the real one than the gap without."], "structure": {"cell": {"a": 10.675, "b": 7.766, "c": 7.28}, "sites": [["Ag", "4a", 0, 0, 0], ["Ta", "4b", 0, 0.5, 0], ["Se", "8g", 0.2128, 0.2368, 0.25], ["O", "4c", 0, 0.5838, 0.25], ["O", "8g", 0.1469, 0.0425, 0.25], ["O", "16h", 0.1317, 0.3291, 0.0656]], "relaxed_in": "r²SCAN+rVV10", "starting_structure": "a measured one from the Crystallography Open Database", "slab": {"atoms": 66, "thickness_A": 16.0, "surface_cell": {"a": 7.28, "b": 7.77, "gamma": 90.0}}}, "values": {"surface_energy_J_per_m2": 0.32, "cleavage_energy_meV_per_A2": 39.3, "ionisation_energy_eV": 5.07, "electron_affinity_eV": 2.55, "ionisation_energy_hse06_eV": 5.86, "electron_affinity_hse06_eV": 2.16, "gap_at_face_eV": 2.51, "tensile_surface_stress_averaged_over_directions_N_per_m": 0.2, "outer_atoms_move_out_from_slab_middle_A": {"Se": -0.06}}, "ground_state": {"method": "r²SCAN+rVV10", "program": "dft", "energy_above_hull_meV_per_atom": 0, "magnetic_order": "none"}, "notes_on_the_results": {"notes": ["The values leave out spin–orbit coupling, which takes the crystal's gap from 2.51 to 2.40 eV, and can move both band edges."]}, "run_times": {"this_property": ["The learned potential PET-OMat, first guess at the structure, which DFT may not use (22 atoms): 9 s on 4 vCPUs (Intel Xeon).", "The learned potential PET-OMat, screening and relaxations of candidate slabs, 4 runs: from 4.7 min (at most 128 atoms, 1 face) to 15 min (at most 128 atoms, 12 faces) on 16 vCPUs (AMD EPYC), summing to 32 min.", "r²SCAN+rVV10 relaxation in a fixed cell, 6 runs (cell with vacuum): from 20 s (44 atoms, 9 k-points, 6 steps) to 2.8 min (132 atoms, 6 k-points, 7 steps) on 16 vCPUs (AMD EPYC), summing to 6.6 min.", "r²SCAN+rVV10 single point, 7 runs (cell with vacuum): from 11 s (44 atoms, 9 k-points) to 61 s (132 atoms, 6 k-points) on 16 vCPUs (AMD EPYC), summing to 3.5 min.", "r²SCAN+rVV10 single point, 5 runs: from 16 s (22 atoms, 48 k-points) to 37 s (44 atoms, 4 k-points, cell with vacuum) on 4 vCPUs (AMD EPYC), summing to 2.0 min.", "r²SCAN+rVV10 single point with band energies, 3 runs (cell with vacuum): from 36 s (66 atoms, 9 k-points, bands at 16 k-points) to 3.5 min (132 atoms, 6 k-points, bands at 14 k-points) on 16 vCPUs (AMD EPYC), summing to 5.1 min.", "r²SCAN+rVV10 single point with band energies, 2 runs (22 atoms, bands at 1 k-point): 13 s (36 k-points) and 14 s (48 k-points) on 4 vCPUs (AMD EPYC).", "HSE06 single point (22 atoms, 48 k-points): 31 s on 16 vCPUs (AMD EPYC).", "HSE06 single point, 3 runs (cell with vacuum): from 44 s (44 atoms, 4 k-points) to 1.8 min (88 atoms, 2 k-points) on 16 vCPUs (AMD EPYC), summing to 3.4 min.", "Together these used 14 vCPU-hours.", "These runs were for 3 cuts of its faces together."]}}